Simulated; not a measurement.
{"formula": "SrBiF5", "space_group": "C2/c", "property": "elastic stiffness", "method": {"name": "r²SCAN, from the stresses under small strains with the atoms relaxed, at 0 K", "program": "dft", "known_error": "In our tests of r²SCAN on semiconductors and insulators without moments, the bulk modulus was typically 6% from the measured one (167 crystals), and the shear modulus 4%, mostly too high (57)."}, "notes": ["The values leave out spin–orbit coupling.", "The remaining notes are on the crystal's structure and ground state.", "Without spin–orbit coupling, the gap in r²SCAN of a compound of Pb, Bi or Po can be far wider than the real one, as it is in PbTe and Bi₂Te₃.", "With spin–orbit coupling a gap in r²SCAN is usually too narrow, so it needn't be nearer the real one than the gap without."], "caution": "Some of these results are doubtful; see the notes after them.", "values": {"bulk_modulus_GPa": null, "shear_modulus_GPa": null, "young_modulus_GPa": null, "poisson_ratio": null, "elastically_stable": null, "elastic_constants_GPa": null, "density_g_per_cm3": 6.44}, "structure": {"cell": {"a": 4.363, "b": 16.026, "c": 5.783, "beta": 92.67}, "sites": [["Sr", "4e", 0, 0.179, 0.25], ["Bi", "4e", 0, 0.4225, 0.25], ["F", "4e", 0, 0.8689, 0.25], ["F", "8f", 0.0069, 0.3076, 0.9949], ["F", "8f", 0.2439, 0.4582, 0.6082]], "relaxed_in": "r²SCAN", "starting_structure": "a calculated one, made by putting other elements into a structure from the Materials Project or the Crystallography Open Database and relaxing it with the learned potential PET-OMat"}, "ground_state": {"method": "r²SCAN", "program": "dft", "energy_above_hull_meV_per_atom": 21, "magnetic_order": "none"}, "notes_on_the_results": {"notes": ["A strain of about 1% moves atoms by up to 0.17 Å, too far for the stresses to be taken as linear in it, so there are no reliable elastic constants. The crystal is very soft along that motion, or unstable. Atoms of the site F1, counting that element's sites in the structure's order, move furthest, one of them roughly along [101], under the strain ε₅ = +1.5%, ε₆ = −1.5% (x along a and y in the plane of a and b).", "A linear fit to the stresses all the same gives, in GPa, C₁₁ = 129, C₁₂ = 46.5, C₁₃ = 62.4, C₂₂ = 136, C₂₃ = 56.6, C₃₃ = 97.7, C₄₄ = 20.2, C₅₅ = 42.4, C₆₆ = −21.9, C₁₅ = 15.8, C₂₅ = 7.5, C₃₅ = 11.3, C₄₆ = 24.3 (atoms relaxed under strains of about 1%, x along a and y in the plane of a and b). By those the crystal would be mechanically unstable. These numbers may be far off, and don't count as results."]}, "run_times": {"this_property": ["r²SCAN relaxation in a fixed cell for the elastic constants, 8 runs (14 atoms, 108 k-points): from 11 s (4 steps) to 28 s (8 steps) on 16 vCPUs (AMD EPYC), summing to 2.6 min."]}}